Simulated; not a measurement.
{"formula": "Hf3PtN", "space_group": "Cmcm", "property": "plasma frequency and Fermi velocity", "method": {"name": "r²SCAN", "program": "The DFT code and BoltzTraP2 26.3.1", "known_error": "In our tests on 28 metals, its plasma frequencies missed the measured ones by 13% in the median and were mostly too high, most of all in the magnets Fe and FeSn, at 1.7 and 2.6 times the measured."}, "notes": ["BoltzTraP2 interpolated the bands from 238 irreducible k-points. The sums over the Fermi surface are at 300 K, without spin–orbit coupling. The plasma frequency is Drude's, unscreened. All electrons are taken to have one mean free path λ, which isn't calculated. Correlations that make electrons heavier are left out."], "structure": {"cell": {"a": 3.313, "b": 11.316, "c": 8.791}, "sites": [["Hf", "4c", 0, 0.0522, 0.25], ["Hf", "8f", 0, 0.3699, 0.0548], ["Pt", "4c", 0, 0.749, 0.25], ["N", "4a", 0, 0, 0]], "relaxed_in": "r²SCAN", "starting_structure": "a calculated one from the Alexandria database"}, "values": {"plasma_frequency_eV": 3.41, "rms_fermi_velocity_1e5_m_per_s": 4.14, "resistivity_times_mean_free_path_1e-16_ohm_m2": 18.2, "lowest_plasma_frequency_eV": 2.95, "highest_plasma_frequency_eV": 3.92, "resistivity_times_mean_free_path_along_best_axis_1e-16_ohm_m2": 14.5, "resistivity_times_mean_free_path_along_worst_axis_1e-16_ohm_m2": 22.5}, "ground_state": {"method": "r²SCAN", "program": "dft", "energy_above_hull_meV_per_atom": 0, "magnetic_order": "none"}, "notes_on_the_results": {"notes": ["The plasma frequency is 3.92 eV along a, 3.27 along c and 2.95 along b, with a root mean square of 3.41. On their own k-mesh, these sums have 0.43 states per eV and atom at the Fermi level.", "The resistivity times λ is 14.5 × 10⁻¹⁶ Ω m² along a, 19.5 along c and 22.5 along b, with a harmonic mean of 18.2."]}, "run_times": {"this_property": ["r²SCAN single point with band energies, 3 runs (10 atoms, 288 k-points): from 11 s (bands at 88 k-points) to 20 s (bands at 320 k-points) on 16 vCPUs (AMD EPYC), summing to 46 s.", "BoltzTraP2, band interpolation and Boltzmann transport, 2 runs (10 atoms, 7 bands): 3 s (88 irreducible k-points) and 4 s (238 irreducible k-points) on 4 vCPUs (AMD EPYC).", "Together these used 13 vCPU-minutes."]}}